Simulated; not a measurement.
{"material": "ZrO2 with Ga on 3.12% of the cation sites and F on 1.56% of the anion sites, stress-free", "wanted": "its permittivity, stiffness and piezoelectric constants", "series": ["Fluorite oxides with 1 Ga on cation sites and 1 F on anion sites, in a cell of 32 formula units, stress-free: the host changes", "ZrO2 with 1 X on cation sites and 1 F on anion sites, in a cell of 32 formula units, stress-free: the element X changes", "ZrO2 with n Ga on cation sites and n F on anion sites, in a cell of 32 formula units, stress-free: the number n changes"], "method": "Plane-wave PAW DFT in our DFT code, at 0 K, in a neutral periodic cell of 32 formula units, Zr31GaO63F, with a smooth cutoff centred at 570 eV (510 in HSE06). Structures were searched with the learned potential PET-MAD, and relaxed on the forces of r²SCAN+rVV10. The cations are in one fixed quasi-random arrangement. Vacancies and guest anions are on the lowest sites that a search of each stress-free phase found. The search for the tetragonal phase leans against forms in which Hf and Zr lose their eighth bond, so such a form can lie lower. The cell's edges are relaxed and its angles held, but for the monoclinic one. Values in r²SCAN, PBEsol, LDA and HSE06 are each relaxed again in that functional, on its own lattice. Gaps are between the last filled and the first empty level on four k-points that include Γ, after a search for lower electronic states. Optical permittivities and Born charges are by perturbation theory, on k-points that our DFT code refines. The ions' harmonic response, the stiffness and the Berry phases are by finite differences on the k-point (¼, ¼, ¼), and in HSE06 on those four points.", "definitions": "Permittivities are relative and at fixed strain, stiffnesses are at fixed field, and piezoelectric constants are the proper ones. All are those of one domain, with no part from moving walls, hopping defects or a change of phase. Axes 1, 2 and 3 are x, y and z, which lie along or near each cell's a, b and c. In the polar phase a is the long axis, and c points along the polarisation as counted from the fluorite structure. The tetragonal phase has a cell like the fluorite's, and its fourfold axis is that of its largest shift, which is usually a. d33f is along c, with the plane across it clamped. A mean is a third of the trace. The effective polar frequency is that at which one vibration with all the Born charges' strength would give the ions' part of the permittivity. The shifts are means along axis 3, for a field or a strain along it, and linearity is tested only there. Coordinations are Hoppe's effective ones.", "known_errors": ["Mean errors of r²SCAN+rVV10 against measurements at room temperature, with marks that were set beforehand: monoclinic and polar fluorites' static permittivity, 17% on 4 values (mark 25%); bulk yttria-stabilised zirconia's static permittivity, 21% on 4 values (mark 20%) and 44% on 1 change with doping, which misses; doped tetragonal and cubic films' static permittivity, 41% on 6 values (mark 25%), which misses; yttria-stabilised zirconia's optical permittivity, 9% on 1 value (mark 10%).", "For HfO2 and its alloys alone, the sizes were off by these amounts: static permittivity −31 to +145% (8 values).", "For ZrO2 and its alloys alone, the sizes were off by these amounts: static permittivity −11 to +27% (6 values); optical permittivity +9% (1 value).", "Laboratories differ by up to about half on these permittivities. Stiffnesses, piezoelectric constants, strained films and uncompensated vacancies weren't checked against measurements.", "Against denser k-meshes, in one or two doped cells, the semilocal permittivities, stiffnesses and e33 moved by 0.2% at most, and the shears' e by under 2%, but the one k-point splits tetragonal HfO2's two equal principal values by up to 6%.", "In 16 polar cells VASP, along our DFT code's patterns of shifts, differed on average by 2.9% in the ions' part of ε33, 3.7% in e33 and 0.6% in C33.", "In 3 doped hafnias, the standard deviation between two or three quasi-random arrangements was 0 to 2% in the monoclinic phase's mean static permittivity, 1 to 5% in the polar one's, 18 to 39% in the tetragonal one's and 7 to 43% in e33.", "In 5 doped zirconias, the standard deviation between two or three quasi-random arrangements was 0 to 1% in the monoclinic phase's mean static permittivity, 1 to 10% in the polar one's, 2 to 7% in the tetragonal one's and 3 to 32% in e33."], "phases": {"polar orthorhombic (Pca2₁)": {"mean_static_permittivity": {"r²SCAN+rVV10": 25.1, "r²SCAN": 25.8, "PBEsol": 26.4, "LDA": 24.8, "HSE06": 24.7}, "static_permittivity_11_22_33": {"r²SCAN+rVV10": [21.4, 26.5, 27.2], "r²SCAN": [21.7, 27.7, 28.1], "PBEsol": [22.7, 28.5, 28.1], "LDA": [21.5, 26.5, 26.3], "HSE06": [20.8, 26.5, 26.9]}, "mean_optical_permittivity": {"r²SCAN+rVV10": 5.0, "r²SCAN": 4.98, "PBEsol": 5.46, "LDA": 5.44, "HSE06": 4.63}, "e33_C_per_m2": {"r²SCAN+rVV10": -1.71, "r²SCAN": -1.53, "PBEsol": -1.61, "LDA": -1.82, "HSE06": -1.45}, "e31_C_per_m2": {"r²SCAN+rVV10": -1.91, "r²SCAN": -2.14, "PBEsol": -1.8, "LDA": -1.43, "HSE06": -2.2}, "e32_C_per_m2": {"r²SCAN+rVV10": -1.96, "r²SCAN": -1.92, "PBEsol": -1.84, "LDA": -1.76, "HSE06": -1.81}, "e15_C_per_m2": {"r²SCAN+rVV10": -0.33, "r²SCAN": -0.38, "PBEsol": -0.34, "LDA": -0.28, "HSE06": -0.39}, "e24_C_per_m2": {"r²SCAN+rVV10": 0.74, "r²SCAN": 0.76, "PBEsol": 0.77, "LDA": 0.77, "HSE06": 0.66}, "d33_pm_per_V": {"r²SCAN+rVV10": -2.6, "r²SCAN": -1.8, "PBEsol": -2.5, "LDA": -3.4, "HSE06": -1.6}, "d31_pm_per_V": {"r²SCAN+rVV10": -3.5, "r²SCAN": -4.9, "PBEsol": -3.3, "LDA": -1.6, "HSE06": -5.4}, "d32_pm_per_V": {"r²SCAN+rVV10": -3.1, "r²SCAN": -2.9, "PBEsol": -3.0, "LDA": -2.8, "HSE06": -2.4}, "d15_pm_per_V": {"r²SCAN+rVV10": -4.1, "r²SCAN": -5.0, "PBEsol": -4.5, "LDA": -3.3, "HSE06": -5.3}, "d24_pm_per_V": {"r²SCAN+rVV10": 9.1, "r²SCAN": 9.5, "PBEsol": 10.2, "LDA": 9.5, "HSE06": 7.9}, "d33f_pm_per_V": {"r²SCAN+rVV10": -4.53, "r²SCAN": -4.0, "PBEsol": -4.42, "LDA": -4.86, "HSE06": -3.65}, "C11_C22_C33_GPa": {"r²SCAN+rVV10": [354, 378, 377], "r²SCAN": [331, 378, 381], "PBEsol": [345, 367, 365], "LDA": [383, 386, 377], "HSE06": [327, 394, 397]}, "C23_C13_C12_GPa": {"r²SCAN+rVV10": [125, 104, 134], "r²SCAN": [125, 96, 124], "PBEsol": [124, 106, 134], "LDA": [131, 122, 155], "HSE06": [129, 94, 123]}, "C44_C55_C66_GPa": {"r²SCAN+rVV10": [82, 82, 119], "r²SCAN": [80, 76, 113], "PBEsol": [76, 77, 114], "LDA": [80, 85, 124], "HSE06": [84, 74, 114]}, "Hill_bulk_and_shear_moduli_GPa": {"r²SCAN+rVV10": [203, 104], "r²SCAN": [197, 101], "PBEsol": [200, 99], "LDA": [218, 105], "HSE06": [200, 103]}, "gap_eV": {"r²SCAN+rVV10": 4.44, "r²SCAN": 4.44, "PBEsol": 3.9, "LDA": 3.92, "HSE06": 5.61}, "lattice_constants_A": {"r²SCAN+rVV10": [5.274, 5.056, 5.079], "r²SCAN": [5.292, 5.067, 5.094], "PBEsol": [5.26, 5.047, 5.068], "LDA": [5.214, 5.012, 5.028], "HSE06": [5.275, 5.053, 5.08]}, "what_explains_them_in_r²SCAN+rVV10": {"volume_per_cation_site_A3": 33.86, "density_g_per_cm3": 6.014, "by_element": {"Ga": {"coordination": 4.7, "bond_A": 1.978, "bader_charge_e": 2.01, "mean_born_charge_e": 3.58, "shift_against_O_pm_per_MV_per_cm": 0.94, "shift_against_O_pm_per_percent_of_strain": -1.55}, "Zr": {"coordination": 6.7, "bond_A": 2.144, "bader_charge_e": 2.69, "mean_born_charge_e": 5.36, "shift_against_O_pm_per_MV_per_cm": 0.91, "shift_against_O_pm_per_percent_of_strain": -1.2}, "O": {"coordination": 3.4, "bond_A": 2.138, "bader_charge_e": -1.34, "mean_born_charge_e": -2.67}, "F": {"coordination": 2.7, "bond_A": 2.181, "bader_charge_e": -0.8, "mean_born_charge_e": -1.59, "shift_against_O_pm_per_MV_per_cm": -0.74, "shift_against_O_pm_per_percent_of_strain": 1.8}}, "largest_shear_stress_that_the_held_shape_leaves_GPa": 0.7, "anions'_mean_polar_shift_A": 0.272, "vacancies'_and_guest_anions'_sites": [{"what": "F", "bonded_sites": ["Ga", "Zr", "Zr"], "nearest_dopant_A": 2.1}], "effective_polar_frequency_per_cm": 303, "ions'_part_of_the_permittivity_33": {"linear": 22.3, "between fields of ±1 MV/cm": 22.3}, "with_the_ions_clamped": {"e33_C_per_m2": 0.64, "C33_GPa": 426}, "ions'_part_of_e33_C_per_m2": {"linear": -2.34, "between strains of ±0.5%": -2.35}}}, "tetragonal (P4₂/nmc)": {"mean_static_permittivity": {"r²SCAN+rVV10": 49.0, "r²SCAN": 55.4, "PBEsol": 52.7, "LDA": 39.0, "HSE06": 50.5}, "static_permittivity's_principal_values": {"r²SCAN+rVV10": [18.1, 63.4, 65.5], "r²SCAN": [17.9, 72.0, 76.4], "PBEsol": [19.5, 67.7, 70.9], "LDA": [20.5, 47.4, 49.2], "HSE06": [18.3, 62.7, 70.5]}, "mean_optical_permittivity": {"r²SCAN+rVV10": 5.03, "r²SCAN": 5.0, "PBEsol": 5.5, "LDA": 5.52, "HSE06": 4.67}, "Hill_bulk_and_shear_moduli_GPa": {"r²SCAN+rVV10": [186, 68]}, "gap_eV": {"r²SCAN+rVV10": 4.63, "r²SCAN": 4.64, "PBEsol": 4.05, "LDA": 4.02, "HSE06": 5.79}, "lattice_constants_A": {"r²SCAN+rVV10": [5.208, 5.079, 5.078], "r²SCAN": [5.236, 5.09, 5.09], "PBEsol": [5.186, 5.067, 5.067], "LDA": [5.112, 5.03, 5.03], "HSE06": [5.217, 5.074, 5.074]}, "share_of_Hf_and_Zr_with_eight_bonds_of_those_that_vacancies_allow": {"r²SCAN+rVV10": 1.0, "r²SCAN": 0.97, "PBEsol": 1.0, "LDA": 1.0, "HSE06": 0.97}, "what_explains_them_in_r²SCAN+rVV10": {"volume_per_cation_site_A3": 33.58, "density_g_per_cm3": 6.064, "by_element": {"Ga": {"coordination": 4.0, "bond_A": 1.89, "bader_charge_e": 2.0, "mean_born_charge_e": 3.31, "shift_against_O_pm_per_MV_per_cm": 2.34}, "Zr": {"coordination": 6.6, "bond_A": 2.149, "bader_charge_e": 2.7, "mean_born_charge_e": 5.42, "shift_against_O_pm_per_MV_per_cm": 2.38}, "O": {"coordination": 3.2, "bond_A": 2.139, "bader_charge_e": -1.35, "mean_born_charge_e": -2.69}, "F": {"coordination": 3.2, "bond_A": 2.273, "bader_charge_e": -0.82, "mean_born_charge_e": -1.64, "shift_against_O_pm_per_MV_per_cm": -3.05}}, "anions'_mean_tetragonal_shift_along_a_b_c_A": [0.28, 0.03, 0.03], "vacancies'_and_guest_anions'_sites": [{"what": "F", "bonded_sites": ["Zr", "Zr", "Zr", "Zr"], "nearest_dopant_A": 5.5}], "effective_polar_frequency_per_cm": 206, "ions'_part_of_the_permittivity_33": {"linear": 59.2, "between fields of ±1 MV/cm": 58.9}}}, "monoclinic (P2₁/c)": {"mean_static_permittivity": {"r²SCAN+rVV10": 19.4, "r²SCAN": 19.8, "PBEsol": 20.3, "LDA": 19.2, "HSE06": 19.0}, "static_permittivity's_principal_values": {"r²SCAN+rVV10": [16.0, 20.6, 21.8], "r²SCAN": [16.4, 20.8, 22.1], "PBEsol": [16.8, 21.3, 22.8], "LDA": [15.8, 20.2, 21.7], "HSE06": [16.1, 19.8, 21.1]}, "mean_optical_permittivity": {"r²SCAN+rVV10": 4.83, "r²SCAN": 4.8, "PBEsol": 5.24, "LDA": 5.24, "HSE06": 4.47}, "Hill_bulk_and_shear_moduli_GPa": {"r²SCAN+rVV10": [173, 87]}, "gap_eV": {"r²SCAN+rVV10": 4.12, "r²SCAN": 4.15, "PBEsol": 3.57, "LDA": 3.57, "HSE06": 5.31}, "lattice_constants_A": {"r²SCAN+rVV10": [5.308, 5.13, 5.213], "r²SCAN": [5.344, 5.153, 5.207], "PBEsol": [5.307, 5.128, 5.196], "LDA": [5.251, 5.085, 5.167], "HSE06": [5.332, 5.148, 5.183]}, "what_explains_them_in_r²SCAN+rVV10": {"angles_deg": [90.0, 90.0, 99.1], "volume_per_cation_site_A3": 35.04, "density_g_per_cm3": 5.813, "by_element": {"Ga": {"coordination": 5.4, "bond_A": 1.999, "bader_charge_e": 2.03, "mean_born_charge_e": 3.58, "shift_against_O_pm_per_MV_per_cm": 0.8}, "Zr": {"coordination": 6.7, "bond_A": 2.14, "bader_charge_e": 2.68, "mean_born_charge_e": 5.28, "shift_against_O_pm_per_MV_per_cm": 0.56}, "O": {"coordination": 3.4, "bond_A": 2.135, "bader_charge_e": -1.34, "mean_born_charge_e": -2.63}, "F": {"coordination": 3.0, "bond_A": 2.24, "bader_charge_e": -0.8, "mean_born_charge_e": -1.53, "shift_against_O_pm_per_MV_per_cm": -0.28}}, "largest_shear_stress_that_the_held_shape_leaves_GPa": 0.4, "vacancies'_and_guest_anions'_sites": [{"what": "F", "bonded_sites": ["Ga", "Zr", "Zr"], "nearest_dopant_A": 2.0}], "effective_polar_frequency_per_cm": 349, "ions'_part_of_the_permittivity_33": {"linear": 15.6, "between fields of ±1 MV/cm": 15.6}}}}, "changes": {"from": "ZrO2, stress-free", "the polar phase's mean static permittivity": {"r²SCAN+rVV10": 0.1, "r²SCAN": 0.0, "PBEsol": 0.0, "LDA": 0.3, "HSE06": -0.1, "methods_agree_on_the_sign": "too close to tell"}, "the polar phase's e33, in C/m²": {"r²SCAN+rVV10": -0.05, "r²SCAN": -0.05, "PBEsol": -0.05, "LDA": -0.04, "HSE06": -0.04, "methods_agree_on_the_sign": "yes"}, "the polar phase's d33 with its plane clamped, in pm/V": {"r²SCAN+rVV10": -0.1, "r²SCAN": -0.1, "PBEsol": -0.13, "LDA": -0.1, "HSE06": -0.09, "methods_agree_on_the_sign": "yes"}, "the tetragonal phase's mean static permittivity": {"r²SCAN+rVV10": 0.3, "r²SCAN": -1.4, "PBEsol": 1.2, "LDA": -1.2, "HSE06": -1.8, "methods_agree_on_the_sign": "no"}, "the monoclinic phase's mean static permittivity": {"r²SCAN+rVV10": -0.4, "r²SCAN": -0.3, "PBEsol": -0.3, "LDA": -0.3, "HSE06": -0.2, "methods_agree_on_the_sign": "too close to tell"}}, "r²SCAN+rVV10_structure_of_the_polar_phase": {"cell_A": [[10.548, 0.0, 0.0], [0.0, 10.112, 0.0], [0.0, 0.0, 10.159]], "fractional_positions": {"Ga": "0.9928 0.9939 0.9877", "Zr": "0.9854 0.9902 0.5015; 0.0144 0.7605 0.7544; 0.0172 0.7619 0.2444; 0.9844 0.4914 0.9998; 0.9870 0.4921 0.4981; 0.0123 0.2558 0.7510; 0.0148 0.2530 0.2474; 0.7656 0.9919 0.7521; 0.7668 0.9876 0.2555; 0.7386 0.7608 0.9977; 0.7339 0.7581 0.5018; 0.7654 0.4943 0.7464; 0.7677 0.4927 0.2522; 0.7281 0.2715 0.9961; 0.7356 0.2581 0.4998; 0.4871 0.9933 0.0005; 0.4840 0.9906 0.5016; 0.5144 0.7585 0.7515; 0.5166 0.7564 0.2498; 0.4811 0.4934 0.0023; 0.4842 0.4910 0.5002; 0.5135 0.2581 0.7496; 0.5151 0.2580 0.2512; 0.2642 0.9911 0.7525; 0.2669 0.9897 0.2510; 0.2376 0.7583 0.0011; 0.2329 0.7571 0.5015; 0.2632 0.4913 0.7504; 0.2635 0.4892 0.2514; 0.2316 0.2533 0.9995; 0.2337 0.2570 0.5008", "O": "0.8639 0.8537 0.8699; 0.8839 0.8558 0.6229; 0.8657 0.8522 0.3718; 0.8985 0.8802 0.1164; 0.9324 0.5909 0.8208; 0.8167 0.5894 0.5676; 0.9351 0.5904 0.3182; 0.8193 0.5960 0.0742; 0.8621 0.3593 0.8724; 0.8853 0.3565 0.6232; 0.8660 0.3555 0.3734; 0.8815 0.3547 0.1221; 0.9301 0.0915 0.8325; 0.8179 0.0916 0.5749; 0.9307 0.0906 0.3246; 0.6156 0.8946 0.8749; 0.6336 0.8937 0.6255; 0.6172 0.8938 0.3752; 0.6427 0.8947 0.1244; 0.6828 0.6601 0.8195; 0.5667 0.6588 0.5713; 0.6832 0.6589 0.3216; 0.5672 0.6615 0.0681; 0.6132 0.3958 0.8744; 0.6343 0.3928 0.6244; 0.6159 0.3927 0.3748; 0.6323 0.3992 0.1244; 0.6812 0.1598 0.8240; 0.5669 0.1589 0.5709; 0.6846 0.1582 0.3199; 0.5690 0.1615 0.0711; 0.3659 0.8572 0.8753; 0.3834 0.8553 0.6258; 0.3662 0.8541 0.3753; 0.3935 0.8582 0.1244; 0.4310 0.5911 0.8218; 0.3167 0.5895 0.5705; 0.4335 0.5888 0.3194; 0.3162 0.5896 0.0737; 0.3628 0.3561 0.8757; 0.3839 0.3560 0.6252; 0.3650 0.3554 0.3759; 0.3833 0.3544 0.1256; 0.4324 0.0910 0.8209; 0.3165 0.0894 0.5713; 0.4351 0.0903 0.3218; 0.3181 0.0895 0.0704; 0.1132 0.8973 0.8839; 0.1334 0.8932 0.6289; 0.1149 0.8931 0.3775; 0.1502 0.8796 0.1336; 0.1825 0.6615 0.8201; 0.0660 0.6589 0.5732; 0.1817 0.6562 0.3239; 0.0676 0.6566 0.0693; 0.1123 0.3926 0.8737; 0.1344 0.3927 0.6238; 0.1149 0.3902 0.3733; 0.1327 0.3877 0.1233; 0.1823 0.1602 0.8185; 0.0663 0.1572 0.5730; 0.1825 0.1572 0.3213; 0.0627 0.1461 0.0702", "F": "0.8099 0.1019 0.0767"}}, "run_times": ["one phase's search with PET-MAD, and its r²SCAN+rVV10 relaxations in our DFT code, 6 runs (96 atoms): 255 to 1,252 s each on 8 vCPUs (AMD EPYC).", "r²SCAN+rVV10 relaxations and responses to fields and strains, for 3 phases, in our DFT code (96 atoms): 1,917 s on 16 vCPUs (AMD EPYC).", "the phases relaxed again in r²SCAN, in our DFT code, with steps from PET-MAD (96 atoms): 222 s on 8 vCPUs (AMD EPYC).", "r²SCAN relaxations and responses to fields and strains, for 3 phases, in our DFT code (96 atoms): 1,168 s on 16 vCPUs (AMD EPYC).", "the phases relaxed again in PBEsol, in our DFT code, with steps from PET-MAD (96 atoms): 143 s on 8 vCPUs (AMD EPYC).", "PBEsol relaxations and responses to fields and strains, for 3 phases, in our DFT code (96 atoms): 1,357 s on 16 vCPUs (AMD EPYC).", "the phases relaxed again in LDA, in our DFT code, with steps from PET-MAD (96 atoms): 158 s on 8 vCPUs (AMD EPYC).", "LDA relaxations and responses to fields and strains, for 3 phases, in our DFT code (96 atoms): 670 s on 16 vCPUs (AMD EPYC).", "HSE06 relaxations and responses to fields and strains, for 3 phases, in our DFT code (96 atoms): 308 s on one H200."]}